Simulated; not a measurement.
{"material": "anatase TiO₂, as a (101) film at +0.5% biaxial strain", "wanted": "its permittivity, soft modes and gap, as a capacitor's dielectric", "series": ["anatase TiO₂, as a (hkl) film at +0.5% biaxial strain: the film's plane changes", "anatase TiO₂, as a (101) film under biaxial strain: the strain changes"], "method": "Plane-wave PAW DFT in VASP 6.6.1 (a patched build, r10), at 0 K and without spin, in a neutral periodic cell, Ti₈O₁₆. It has a cutoff of 600 eV, mostly the GW potentials, a correction for Pulay stress, and 8 k-points, moved a quarter of a step off Γ. The learned potential PET-MAD searched for distortions from 33 shaken starts, and PBEsol relaxed its lowest minimum. Each functional relaxed the atoms and the lattice itself, and went on downhill wherever a vibration at Γ was unstable, alone or with a strain, whose stiffness was taken from the learned potential. So only distortions with this cell's period were tried. The film is a bulk cell with no surfaces, which can stretch and shear out of its plane. Its strain is counted from the stress-free cell's lattice in the same functional, made tetragonal at its own volume, and is positive in tension. Force constants are by central differences: along all 69 directions in PBEsol, and along the soft and polar ones (15 in r²SCAN+rVV10 and 15 in the LDA) in the others, with PBEsol's between the rest. Optical permittivities and Born charges are by perturbation theory, which VASP doesn't have for meta-GGAs. So each permittivity that is labelled r²SCAN+rVV10 has that functional's structure and forces, but PBEsol's optical part and Born charges on that structure. For fields of 1 MV/cm, the atoms are relaxed at fixed strain under the field's forces on their zero-field Born charges, with the symmetry that the field leaves. Gaps are on a finer mesh through Γ. A hybrid's is for the r²SCAN+rVV10 structure, as PBEsol's gap there plus the hybrid's change from it on a coarse mesh. The dielectric-dependent hybrid is PBE0 with its share of exact exchange set to 1 over PBEsol's mean optical permittivity there. G₀W₀'s gap is likewise PBEsol's plus its change, from PBEsol's orbitals in the primitive cell, with full-frequency screening and the basis extrapolated from cutoffs of 250 and 400 eV.", "definitions": "Permittivities are relative and at fixed strain, for one domain with classical ions at 0 K, and have no part from moving walls, hopping defects or carriers. a, b and c are the conventional axes of the ideal anatase structure, as this cell deforms them. Where it shears them, values along a, b and c are along the three perpendicular directions that lie nearest to them. A mean is a third of the trace. A numerical range is for every force constant being 0.1 eV/Å² stiffer or softer, and a permittivity is given as over a value where a direction that carries a dipole is too flat to resolve. The permittivity between two fields is the change in electric displacement over the change in field, each applied to the relaxed cell. An axis's soft mode is the lowest transverse vibration that gives at least a tenth of the ions' permittivity along it, or else the one that gives most. Where several give about a tenth, a slight change in the forces can change which that is. Even with no strain, a film's plane can split equal vibrations, and so their share. A negative frequency is an imaginary one. A polar distortion is one that allows a polarisation which the ions on their ideal sites wouldn't, and may be only a dopant's off-centring. Shifts are from the nearest ideal sites, less the anions' mean shift. Their polarisation has no part from the electrons, and includes that of the atoms that move around a dopant or vacancy, which isn't ferroelectricity. Space groups hold within 0.012 Å, and coordinations are Hoppe's effective ones. A cell's framework is the bonds of the cations on Ti's sites, up to 1.3 times each one's mean length. The cell counts as its phase while it keeps most of the ideal framework's bonds, gains few others, and keeps roughly its shape, so it may be tilted, distorted, or rebuilt around a dopant.", "known_errors": ["Against measurements, where the first method is judged by marks that were set beforehand. In these checks alone, a cell with any polar distortion counts as having a 1/ε of 0, since none of the measured crystals is ferroelectric.", "1/ε of rutile, anatase, SnO₂ and GeO₂ at room temperature, in r²SCAN+rVV10, PBEsol and the LDA: 7 values are off by a mean 27%, 31% and 21%, or with signs −23%, −31% and −19% (mark 20%). That misses.", "1/ε of rutile, titanates and BaZrO₃ under 50 K, in r²SCAN+rVV10, PBEsol and the LDA: 6 values are off by a mean 32%, 49% and 31%, or with signs −27%, −49% and −2.7% (mark 20%). That misses.", "1/ε between undoped oxides or their axes, in r²SCAN+rVV10, PBEsol and the LDA: 20 changes are off by 23%, 24% and 26% of their mean size (mark 50%); the sign is right in 20, 20 and 20 of 20 (mark 80%). That passes. Scored again afterwards, with each polar cell's own permittivity: 20 changes are off by 24%, 26% and 26% of their mean size; the sign is right in 20, 19 and 20 of 20.", "Anatase's soft mode under strain, with no measurement on strained rutile, in r²SCAN+rVV10, PBEsol and the LDA: 3 changes are off by 113%, 121% and 62% of their mean size (mark 50%); the sign is right in 3, 3 and 3 of 3 (mark 100%). That misses.", "SrTiO₃'s permittivity between ±1 MV/cm at room temperature, from a fit that is probably extrapolated, and which of two directions in rutile a field lowers more, in r²SCAN+rVV10, PBEsol and the LDA: 1 value is off by 39%, 54% and 17%, or with signs 39%, 54% and 17% (mark 30%); the sign is right in 1, 1 and 1 of 1 (mark 100%). That misses.", "Undoped oxides' soft modes at room temperature, in r²SCAN+rVV10, PBEsol and the LDA: 11 values are off by a mean 17%, 27% and 15%, or with signs −14%, −27% and −9% (mark 15%). That misses.", "Lattice constants from rutile to RuO₂, IrO₂ and SnO₂, in r²SCAN+rVV10, PBEsol and the LDA: 6 changes are off by 10%, 17% and 16% of their mean size (mark 20%); the sign is right in 6, 6 and 6 of 6 (mark 100%). That passes.", "Undoped oxides' lattice constants at room temperature, in r²SCAN+rVV10, PBEsol and the LDA: 12 values are off by a mean 0.2%, 0.3% and 1.2%, or with signs −0.2%, −0.3% and −1.2% (mark 0.5%). That passes.", "Undoped oxides' optical permittivity, which for the first method is PBEsol's on its structure, in r²SCAN+rVV10, PBEsol and the LDA: 7 values are off by a mean 15%, 16% and 15%, or with signs 15%, 16% and 15% (mark 10%). That misses.", "Undoped oxides' gaps, mostly optical ones, in HSE06, the dielectric-dependent hybrid, r²SCAN+rVV10, PBEsol and the LDA: 18 values are off by a mean 8%, 6%, 29%, 42% and 40%, or with signs −2.6%, 3.0%, −29%, −42% and −40% (mark 10%); 11 changes are off by 38%, 20%, 38%, 48% and 43% of their mean size (mark 50%); the sign is right in 10, 11, 10, 9 and 10 of 11 (mark 80%). That passes.", "A ferroelectric cell's permittivity is that of one frozen domain. So a dopant or strain that makes it more polar can lower it here, and yet raise it at room temperature, by bringing the Curie point nearer. No such permittivity has a check against measurements.", "A finer k-mesh moved a soft mode's force constant by up to 0.1 eV/Å² in rutile, anatase and SrTiO₃, which is about 3% of a permittivity of 100, and 30% of one of 1,000. Equivalent axes can differ by as much. Four cases were repeated whole on finer meshes, which moved their gaps by under 1%.", "In the first 63 repeats in Quantum ESPRESSO, with other potentials, PBEsol's 1/ε differed by a median 3%. Soft crystals differed more: KTaO₃'s permittivity was about 330 here and 2,500 there, and BaO's 109 and 75.", "The learned potential slightly favours polar forms. Of the first 135 cells that were searched again from another seed, two ended lower, by 1 and 4 meV per formula unit. "], "static_permittivity_normal_to_the_film": {"r²SCAN+rVV10": 51.4, "PBEsol": 55.9, "LDA": 47.4}, "static_permittivity_along_a_b_c": {"r²SCAN+rVV10": [56.1, 63.7, 28.1], "PBEsol": [60.9, 70.4, 30.0], "LDA": [51.4, 58.4, 27.8]}, "mean_static_permittivity": {"r²SCAN+rVV10": 49.3, "PBEsol": 53.7, "LDA": 45.9}, "optical_permittivity_along_a_b_c": {"PBEsol on the r²SCAN+rVV10 structure": [6.92, 6.83, 6.3], "PBEsol": [6.91, 6.81, 6.29], "LDA": [6.95, 6.85, 6.3]}, "normal to the film": {"static_permittivity's_numerical_range": {"r²SCAN+rVV10": [50.8, 52.0], "PBEsol": [55.1, 56.6], "LDA": [46.9, 47.9]}, "permittivity_between_fields_of_±1_MV_per_cm": {"r²SCAN+rVV10": 51.2, "PBEsol": 55.6, "LDA": 47.3}, "polarisation_gained_in_each_field_uC_per_cm2": {"r²SCAN+rVV10": [4.44, 4.44], "PBEsol": [4.83, 4.83], "LDA": [4.1, 4.1]}, "energy_stored_in_each_field_J_per_cm3": {"r²SCAN+rVV10": [2.22, 2.22], "PBEsol": [2.4, 2.4], "LDA": [2.05, 2.05]}}, "soft_mode_along_a_b_c_per_cm": {"r²SCAN+rVV10": [246, 227, 337], "PBEsol": [233, 213, 323], "LDA": [248, 230, 343]}, "its_share_of_the_ions'_permittivity": {"r²SCAN+rVV10": [0.81, 0.85, 1.0], "PBEsol": [0.81, 0.86, 1.0], "LDA": [0.74, 0.8, 1.0]}, "the_cell's_lowest_and_highest_optical_vibration_per_cm": {"PBEsol": [68, 802]}, "gap_eV": {"r²SCAN+rVV10": 2.55, "PBEsol": 2.14, "LDA": 2.12, "HSE06": 3.69, "dielectric-dependent hybrid": 3.5, "G₀W₀": 3.87}, "dielectric-dependent_hybrid's_share_of_exact_exchange": 0.15, "space_group": {"r²SCAN+rVV10": "C2/m", "PBEsol": "C2/m", "LDA": "C2/m"}, "a_b_c_A": {"r²SCAN+rVV10": [3.763, 3.794, 9.561], "PBEsol": [3.758, 3.789, 9.586], "LDA": [3.731, 3.761, 9.493]}, "angles_deg": {"r²SCAN+rVV10": [90.0, 90.4, 90.0], "PBEsol": [90.0, 90.4, 90.0], "LDA": [90.0, 90.4, 90.0]}, "volume_per_formula_unit_A3": {"r²SCAN+rVV10": 34.12, "PBEsol": 34.12, "LDA": 33.3}, "mean_polar_shift_of_Ti_along_a_b_c_A": {"r²SCAN+rVV10": [0.0, 0.0, 0.0], "PBEsol": [0.0, 0.0, 0.0], "LDA": [0.0, 0.0, 0.0]}, "as_a_film": {"normal_along_a_b_c": [0.93, 0.0, 0.37], "mean_stress_in_the_plane_GPa": {"r²SCAN+rVV10": 1.5, "PBEsol": 1.4, "LDA": 1.5}, "energy_over_the_stress-free_cell_meV_per_formula_unit": {"r²SCAN+rVV10": 1.6, "PBEsol": 1.5, "LDA": 1.7}}, "what_explains_them_in_r²SCAN+rVV10": {"by_element": {"Ti": {"mean_bond_A": 1.948, "shortest_bond_A": 1.925, "coordination": 6.0, "largest_shift_A": 0.01, "mean_PBEsol_born_charge_along_a_b_c_e": [6.61, 6.5, 5.73]}, "O": {"largest_shift_A": 0.01, "mean_PBEsol_born_charge_along_a_b_c_e": [-3.3, -3.25, -2.87]}}, "framework's_bonds": {"ideal": 48, "lost": 0, "new": 0}, "valence_edge": {"over_the_mean_potential_at_the_oxygen_cores_eV": 122.27, "elements'_shares": {"O": 0.97}}, "conduction_edge": {"over_the_mean_potential_at_the_oxygen_cores_eV": 124.82, "elements'_shares": {"Ti": 0.98}}}, "changes": {"from": "anatase TiO₂, as a (101) film at 0% biaxial strain", "1000 over the static permittivity normal to the film": {"r²SCAN+rVV10": 0.8, "PBEsol": 0.9, "LDA": 1.0, "methods_agree_on_the_sign": "yes"}, "1000 over the mean static permittivity": {"r²SCAN+rVV10": -0.7, "PBEsol": -0.7, "LDA": -0.6, "methods_agree_on_the_sign": "yes"}, "the permittivity between fields of ±1 MV/cm normal to the film": {"r²SCAN+rVV10": -2.2, "PBEsol": -2.7, "LDA": -2.3, "methods_agree_on_the_sign": "yes"}, "the gap, in eV": {"r²SCAN+rVV10": 0.0, "PBEsol": 0.0, "LDA": 0.01, "HSE06": 0.0, "dielectric-dependent hybrid": 0.0, "methods_agree_on_the_sign": "too close to tell"}}, "r²SCAN+rVV10_structure": {"cell_A": [[3.763, 3.794, -0.015], [3.763, -3.794, -0.015], [0.031, 0.0, -9.56]], "fractional_positions": {"Ti": "0.0011 0.5011 0.4992; 0.5011 0.0011 0.4992; 0.2489 0.2489 0.2508; 0.0011 0.0011 0.9992; 0.2489 0.7489 0.7508; 0.7489 0.2489 0.7508; 0.7489 0.7489 0.2508; 0.5011 0.5011 0.9992", "O": "0.9989 0.4989 0.2924; 0.9994 0.4994 0.7077; 0.9989 0.9989 0.7924; 0.4989 0.9989 0.2924; 0.2506 0.2506 0.0423; 0.2511 0.2511 0.4576; 0.4994 0.9994 0.7077; 0.9994 0.9994 0.2077; 0.2506 0.7506 0.5423; 0.2511 0.7511 0.9576; 0.4989 0.4989 0.7924; 0.7506 0.2506 0.5423; 0.7506 0.7506 0.0423; 0.7511 0.7511 0.4576; 0.7511 0.2511 0.9576; 0.4994 0.4994 0.2077"}}, "run_times": ["a search with the learned potential PET-MAD, 2 runs (24 atoms): 58 to 60 s each on 16 vCPUs (AMD EPYC).", "PBEsol relaxation in VASP, 4 runs (24 atoms): 99 to 194 s each on 16 vCPUs (AMD EPYC, Intel Xeon).", "PBEsol forces on displaced atoms in VASP, 2 runs (24 atoms): 558 to 801 s each on 16 vCPUs (AMD EPYC).", "r²SCAN+rVV10 relaxation in VASP, 2 runs (24 atoms): 640 to 1,629 s each on 16 vCPUs (AMD EPYC, Intel Xeon).", "PBEsol permittivity and Born charges by perturbation theory in VASP, 3 runs (24 atoms): 558 to 895 s each on 16 vCPUs (AMD EPYC).", "r²SCAN+rVV10 forces on displaced atoms in VASP, 3 runs (24 atoms): 654 to 898 s each on 16 vCPUs (AMD EPYC, Intel Xeon).", "r²SCAN+rVV10 relaxation under constant forces in VASP (24 atoms): 635 s on 16 vCPUs (AMD EPYC).", "r²SCAN+rVV10 levels on a fine mesh in VASP (24 atoms): 355 s on 16 vCPUs (Intel Xeon).", "PBEsol relaxation under constant forces in VASP (24 atoms): 198 s on 16 vCPUs (AMD EPYC).", "PBEsol levels on a fine mesh in VASP, 3 runs (24 atoms): 213 to 258 s each on 16 vCPUs (AMD EPYC).", "LDA relaxation in VASP, 2 runs (24 atoms): 190 to 291 s each on 16 vCPUs (AMD EPYC, Intel Xeon).", "LDA forces on displaced atoms in VASP, 2 runs (24 atoms): 302 to 473 s each on 16 vCPUs (AMD EPYC).", "LDA permittivity and Born charges by perturbation theory in VASP (24 atoms): 500 s on 16 vCPUs (AMD EPYC).", "LDA relaxation under constant forces in VASP (24 atoms): 157 s on 16 vCPUs (Intel Xeon).", "LDA levels on a fine mesh in VASP (24 atoms): 223 s on 16 vCPUs (AMD EPYC).", "HSE06 single point in VASP, 2 runs (24 atoms): 485 to 718 s each on 32 vCPUs (AMD EPYC).", "dielectric-dependent hybrid single point in VASP (24 atoms): 621 s on 32 vCPUs (AMD EPYC).", "PBEsol levels corrected by G₀W₀ in VASP (6 atoms): 1,191 s on 32 vCPUs (Intel Xeon)."]}